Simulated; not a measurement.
{"subject": "Diffusion of Sb along the coincidence interface of Cu(111) with N-terminated WC-type TaN(0001)", "series": ["Solutes and the host's own atoms diffusing along the coincidence interface of Cu(111) with N-terminated WC-type TaN(0001), in which the moving element changes", "Diffusion of Sb along interfaces of Cu (fcc), in which the liner or cap changes"], "method": "Plane-wave PAW r²SCAN, at a cutoff of 510 eV, with no spin–orbit coupling, zero-point energy, tunnelling or entropy. The periodic cell has 147 sites and one defect, 8.8 Å from its images. Its size is fixed, as are the atoms at its second interface, 14.0 Å away through the Cu and 9.9 Å on the other side. The perfect crystal's cell has 108 sites, and meshes that are about as dense. A learned potential proposed the defect's forms and the hops between them, some of several atoms at once, from 4.5 Å into the Cu, where heights are negative, to 1.0 Å beyond the interface. The guest wasn't tried on the sites of the TaN or inside that, where it may lie lower. An optimiser of ours then relaxed on r²SCAN's forces the forms that might be lowest, and the forms and saddles of the lowest routes, aiming at 0.03 eV/Å, on 6 k-points and with a Gaussian smearing of 0.25 eV. Those runs had no spin. Hops in which atoms pass from site to site in a ring round the cell were left out. Each relaxed hop was traced from end to end, in steps that move no atom by more than about 1 Å, so a short one may have no points but its ends and its top. No frequencies were calculated. Each energy is a single point on 35 k-points, with a search for lower electronic states, extrapolated from a smearing of 0.15 eV. There the program solves a few k-points and interpolates to the rest, and the search's trials take a coarser mesh. The other methods are such single points on r²SCAN's deciding structures, on 35 k-points, scaled to their own volume of Cu: PBEsol (480 eV, lengths × 0.9964) and RPBE (480 eV, lengths × 1.0269). Lengths, charges and moments are r²SCAN's. A route is a chain of hops that carries Sb on without end, at least partly along the named direction, and its migration barrier is its highest point over that defect's lowest form. A guest and its vacancy or extra atom travel together, within about half the cell's width, so routes on which they part are left out. Each activation energy counts from the lowest state in its own cell, so where the interface binds the mover it can have a higher one than the crystal and still carry more. An activation energy adds the cost of forming that defect from the lowest state of Sb in the same cell, with the host's atoms taken from or given to the perfect crystal.", "known_errors": "In random cases without a gap, a second search, twice as hard and on another potential, changed the easiest direction's value by 0.03 eV on average (2% of the mean value), and by over 0.1 eV in 4 of 32, and the other direction's by 0.02 eV on average (1% of the mean value), and by over 0.1 eV in 3 of 32. In tests, mostly of metals' grain boundaries, a new search in a cell of about twice the area changed the easiest direction's value by 0.15 eV on average (8% of the mean value), and by over 0.1 eV in 7 of 12, and the other direction's by 0.13 eV on average (6% of the mean value), and by over 0.1 eV in 3 of 11. One ordered boundary or interface at 0 K isn't a real one, which is more disordered and has many routes.", "lab_check": "This sort missed its lab check, of activation energies along wires' interfaces. Differences between liners or caps were off by 0.39 eV, or 128% of their measured size. Real liners and caps are often amorphous, and ours are crystals.", "clean_interface": {"method": "r²SCAN", "surface_cells_of_wire_and_partner": [4, 3], "angle_between_their_shortest_lattice_vectors_deg": 30.0, "wire_strain_percent": 0, "partner_principal_strains_percent": [-0.6, -0.6], "wire_thickness_A": 14.0, "partner_thickness_A": 9.9, "wire_atoms_in_a_full_layer": 12, "wire_atoms_added_at_the_interface": 0, "wires_outer_layers": [{"atoms": 12, "spacing_from_the_partners_first_layer_A": 1.65}], "pairs_across_the_interface": {"Cu-N": {"shortest_A": 1.88, "within_2.44_A": {"pairs_per_nm2": 31.6, "mean_A": 2.1}}, "Cu-Ta": {"shortest_A": 2.92, "within_3.62_A": {"pairs_per_nm2": 40.6, "mean_A": 3.34}}}, "work_of_parting_one_layer_within_the_wire_J_m2": 3.32, "found_by": "learned potentials' searches over translations and the number of the wire's atoms, with the lowest forms relaxed in r²SCAN. The orientation and termination were chosen, and the interface was kept sharp."}, "in_the_perfect_crystal": [{"defect": "Sb on a site", "searched": {"PET-MAD": {"starts": 5, "forms": 1}, "r²SCAN": {"forms": 1}}, "forms": [{"form": "A", "Sb": {"neighbours_A": {"Cu": [2.62, 2.62, 2.62, 2.62, 2.62, 2.62, 2.62, 2.62, 2.62, 2.62, 2.62, 2.62]}, "next_atom_beyond_those_A": 3.6, "Voronoi_volume_A3": 12.7, "from_the_nearest_Cu_site_A": 0.0, "Bader_charge_e": 0.08}, "over_the_lowest_form_eV": {"r²SCAN": 0.0}}], "lowest_form_over_the_lowest_state_of_Sb_here_eV": {"r²SCAN": 0.0, "PBEsol": 0.0, "RPBE": 0.0}}, {"defect": "Sb in place of Cu, with one Cu vacancy", "searched": {"PET-MAD": {"starts": 20, "forms": 5, "paths": 9}, "r²SCAN": {"forms": 2, "paths": 2, "further_tops_looked_at": 1}}, "forms": [{"form": "A", "Sb": {"neighbours_A": {"Cu": [2.56, 2.56, 2.56, 2.56, 2.61, 2.61, 2.68, 2.68, 2.69, 2.69, 2.72]}, "next_atom_beyond_those_A": 3.44, "Voronoi_volume_A3": 14.0, "from_the_nearest_Cu_site_A": 0.18, "Bader_charge_e": 0.09}, "emptiest_Cu_site_before_it_was_emptied": {"neighbours_A": {"Cu": [2.53, 2.53, 2.53, 2.53, 2.53, 2.53, 2.53, 2.53, 2.53, 2.53, 2.53, 2.53]}, "next_atom_beyond_those_A": 3.58, "Voronoi_volume_A3": 11.4}, "nearest_atom_to_that_site_now_A": 2.34, "Sb_to_that_A": 2.34, "over_the_lowest_form_eV": {"r²SCAN": 0.0}}, {"form": "B", "Sb": {"neighbours_A": {"Cu": [2.61, 2.62, 2.62, 2.62, 2.62, 2.62, 2.62, 2.63, 2.63, 2.63, 2.63, 2.63]}, "next_atom_beyond_those_A": 3.58, "Voronoi_volume_A3": 12.8, "from_the_nearest_Cu_site_A": 0.02, "Bader_charge_e": 0.09}, "emptiest_Cu_site_before_it_was_emptied": {"neighbours_A": {"Cu": [2.53, 2.53, 2.53, 2.53, 2.53, 2.53, 2.53, 2.53, 2.53, 2.53, 2.53, 2.53]}, "next_atom_beyond_those_A": 3.58, "Voronoi_volume_A3": 11.4}, "nearest_atom_to_that_site_now_A": 2.43, "Sb_to_that_A": 4.36, "over_the_lowest_form_eV": {"r²SCAN": 0.42}}], "lowest_form_over_the_lowest_state_of_Sb_here_eV": {"r²SCAN": 0.73, "PBEsol": 0.84, "RPBE": 0.66}, "main_hops": [{"hop": 1, "between_forms": ["A", "A"], "atoms_that_move_A": [["Sb", 2.16]], "Sb_at_the_top": {"neighbours_A": {"Cu": [2.45, 2.45, 2.45, 2.45, 2.8, 2.8, 2.8, 2.8]}, "next_atom_beyond_those_A": 3.33, "Voronoi_volume_A3": 15.6, "Bader_charge_e": 0.16}, "top_over_its_two_ends_eV": {"r²SCAN": [0.56, 0.56]}, "top_over_the_lowest_form_eV": {"r²SCAN": 0.56}}, {"hop": 2, "between_forms": ["A", "B"], "atoms_that_move_A": [["Cu", 2.42]], "Cu_at_the_top": {"neighbours_A": {"Cu": [2.33, 2.34, 2.35, 2.36]}, "next_atom_beyond_those_A": 2.7, "Voronoi_volume_A3": 14.5, "Bader_charge_e": 0.08}, "top_over_its_two_ends_eV": {"r²SCAN": [0.89, 0.48]}, "top_over_the_lowest_form_eV": {"r²SCAN": 0.89}}], "lowest_route_in_any_direction": {"hops_in_a_repeat": 7, "repeat_A": 2.53, "highest_hop": 2, "migration_barrier_eV": {"r²SCAN": 0.89, "PBEsol": 0.89, "RPBE": 0.76}}}, {"defect": "Sb as an interstitial, or on a site beside an interstitial Cu atom", "not_calculated": "The learned potential put this defect's forms, and any routes that it found, over 1 eV above another's."}], "at_the_interface": [{"defect": "Sb on a site", "searched": {"PET-MAD": {"starts": 20, "forms": 4}, "r²SCAN": {"forms": 3}}, "forms": [{"form": "A", "Sb": {"height_A": -2.92, "neighbours_A": {"Cu": [2.51, 2.58, 2.59, 2.59, 2.6, 2.61, 2.62, 2.62, 2.64, 2.64, 2.66, 2.69]}, "next_atom_beyond_those_A": 3.55, "Voronoi_volume_A3": 12.6, "from_the_nearest_Cu_site_A": 0.02, "Bader_charge_e": 0.11}, "over_the_lowest_form_eV": {"r²SCAN": 0.0}}], "lowest_form_over_the_lowest_state_of_Sb_here_eV": {"r²SCAN": 0.1, "PBEsol": 0.0, "RPBE": 0.17}}, {"defect": "Sb in place of Cu, with one Cu vacancy", "searched": {"PET-MAD": {"starts": 96, "forms": 56, "paths": 135}, "r²SCAN": {"forms": 11, "paths": 11, "further_tops_looked_at": 3}}, "forms": [{"form": "A", "Sb": {"height_A": -2.71, "neighbours_A": {"Cu": [2.55, 2.56, 2.57, 2.57, 2.6, 2.62, 2.65, 2.67, 2.72, 2.73, 2.74]}, "next_atom_beyond_those_A": 3.31, "Voronoi_volume_A3": 13.9, "from_the_nearest_Cu_site_A": 0.16, "Bader_charge_e": 0.11}, "emptiest_Cu_site_before_it_was_emptied": {"height_A": -0.77, "neighbours_A": {"N": [2.13, 2.14]}, "next_atom_beyond_those_A": 2.48, "Voronoi_volume_A3": 10.9}, "nearest_atom_to_that_site_now_A": 2.17, "Sb_to_that_A": 2.37, "over_the_lowest_form_eV": {"r²SCAN": 0.0}}, {"form": "B", "Sb": {"height_A": -2.8, "neighbours_A": {"Cu": [2.5, 2.54, 2.55, 2.58, 2.6, 2.64, 2.65, 2.66, 2.66, 2.68, 2.69]}, "next_atom_beyond_those_A": 3.45, "Voronoi_volume_A3": 13.7, "from_the_nearest_Cu_site_A": 0.12, "Bader_charge_e": 0.11}, "emptiest_Cu_site_before_it_was_emptied": {"height_A": -0.77, "neighbours_A": {"N": [2.13, 2.14]}, "next_atom_beyond_those_A": 2.48, "Voronoi_volume_A3": 10.9}, "nearest_atom_to_that_site_now_A": 2.17, "Sb_to_that_A": 2.48, "over_the_lowest_form_eV": {"r²SCAN": 0.06}}, {"form": "C", "Sb": {"height_A": -2.81, "neighbours_A": {"Cu": [2.48, 2.55, 2.57, 2.57, 2.63, 2.63, 2.64, 2.65, 2.67, 2.67, 2.7]}, "next_atom_beyond_those_A": 3.45, "Voronoi_volume_A3": 13.7, "from_the_nearest_Cu_site_A": 0.15, "Bader_charge_e": 0.12}, "emptiest_Cu_site_before_it_was_emptied": {"height_A": -0.77, "neighbours_A": {"N": [2.13, 2.14]}, "next_atom_beyond_those_A": 2.48, "Voronoi_volume_A3": 10.9}, "nearest_atom_to_that_site_now_A": 2.17, "Sb_to_that_A": 2.42, "over_the_lowest_form_eV": {"r²SCAN": 0.1}}, {"form": "D", "Sb": {"height_A": -0.95, "neighbours_A": {"N": [2.08]}, "next_atom_beyond_those_A": 2.49, "Voronoi_volume_A3": 13.2, "from_the_nearest_Cu_site_A": 0.43, "Bader_charge_e": 0.8}, "emptiest_Cu_site_before_it_was_emptied": {"height_A": -0.77, "neighbours_A": {"N": [2.13, 2.14]}, "next_atom_beyond_those_A": 2.48, "Voronoi_volume_A3": 10.9}, "nearest_atom_to_that_site_now_A": 2.18, "Sb_to_that_A": 2.2, "over_the_lowest_form_eV": {"r²SCAN": 0.67}}, {"form": "E", "Sb": {"height_A": -0.89, "neighbours_A": {"N": [2.13, 2.37], "Cu": [2.49, 2.54, 2.57, 2.61, 2.69, 2.72, 2.77, 2.81]}, "next_atom_beyond_those_A": 3.0, "Voronoi_volume_A3": 13.1, "from_the_nearest_Cu_site_A": 0.24, "Bader_charge_e": 0.88}, "emptiest_Cu_site_before_it_was_emptied": {"height_A": -0.77, "neighbours_A": {"N": [2.13, 2.14]}, "next_atom_beyond_those_A": 2.48, "Voronoi_volume_A3": 10.9}, "nearest_atom_to_that_site_now_A": 2.17, "Sb_to_that_A": 2.32, "over_the_lowest_form_eV": {"r²SCAN": 0.77}}], "lowest_form_over_the_lowest_state_of_Sb_here_eV": {"r²SCAN": 0.0, "PBEsol": 0.01, "RPBE": 0.0}, "main_hops": [{"hop": 1, "between_forms": ["D", "E"], "atoms_that_move_A": [["Sb", 1.97]], "Sb_at_the_top": {"height_A": -1.06, "neighbours_A": {"N": [2.02], "Cu": [2.39, 2.45, 2.5, 2.73, 2.75]}, "next_atom_beyond_those_A": 3.15, "Voronoi_volume_A3": 14.8, "Bader_charge_e": 0.73}, "top_over_its_two_ends_eV": {"r²SCAN": [0.34, 0.24]}, "top_over_the_lowest_form_eV": {"r²SCAN": 1.01}}, {"hop": 2, "between_forms": ["one that isn't listed", "one that isn't listed"], "atoms_that_move_A": [["Cu", 2.28]], "Cu_at_the_top": {"height_A": -0.9, "neighbours_A": {"N": [1.91]}, "next_atom_beyond_those_A": 2.32, "Voronoi_volume_A3": 13.4, "Bader_charge_e": 0.32}, "top_over_the_lowest_form_eV": {"r²SCAN": 1.28}}, {"hop": 3, "between_forms": ["one that isn't listed", "one that isn't listed"], "atoms_that_move_A": [["Cu", 2.3]], "Cu_at_the_top": {"height_A": -0.96, "neighbours_A": {"N": [1.89]}, "next_atom_beyond_those_A": 2.31, "Voronoi_volume_A3": 13.3, "Bader_charge_e": 0.3}, "top_over_the_lowest_form_eV": {"r²SCAN": 1.28}}, {"hop": 4, "between_forms": ["D", "E"], "atoms_that_move_A": [["Cu", 2.91]], "Cu_at_the_top": {"height_A": -0.92, "neighbours_A": {"N": [1.92], "Cu": [2.3, 2.4, 2.63], "Sb": [2.48]}, "next_atom_beyond_those_A": 2.68, "Voronoi_volume_A3": 14.0, "Bader_charge_e": 0.32}, "top_over_its_two_ends_eV": {"r²SCAN": [0.67, 0.57]}, "top_over_the_lowest_form_eV": {"r²SCAN": 1.34}}], "lowest_route_along_[-101]": {"hops_in_a_repeat": 16, "repeat_A": {"[-101]": 2.53, "[1-21]": 4.38}, "highest_hop": 4, "migration_barrier_eV": {"r²SCAN": 1.34, "PBEsol": 1.32, "RPBE": 0.84}}, "lowest_route_along_[1-21]": {"hops_in_a_repeat": 16, "repeat_A": {"[-101]": 2.53, "[1-21]": 4.38}, "highest_hop": 4, "migration_barrier_eV": {"r²SCAN": 1.34, "PBEsol": 1.32, "RPBE": 0.84}}}, {"defect": "Sb as an interstitial, or on a site beside an interstitial Cu atom", "not_calculated": "The learned potential put this defect's forms, and any routes that it found, over 1 eV above another's."}], "result": {"in the perfect crystal": {"carried_in_r²SCAN_by": "Sb in place of Cu, with one Cu vacancy", "activation_energy_eV": {"r²SCAN": 1.63, "PBEsol": 1.73, "RPBE": 1.42}}, "along [-101]": {"carried_in_r²SCAN_by": "Sb in place of Cu, with one Cu vacancy", "activation_energy_eV": {"r²SCAN": 1.34, "PBEsol": 1.33, "RPBE": 0.84}}, "along [1-21]": {"carried_in_r²SCAN_by": "Sb in place of Cu, with one Cu vacancy", "activation_energy_eV": {"r²SCAN": 1.34, "PBEsol": 1.33, "RPBE": 0.84}}, "segregation_energy_eV_negative_if_bound": {"r²SCAN": 0.04, "PBEsol": 0.12, "RPBE": -0.12}, "easiest_top_over_the_lowest_state_in_the_perfect_crystal_eV": {"r²SCAN": 1.38, "PBEsol": 1.45, "RPBE": 0.72}, "easiest_direction_less_the_perfect_crystal_eV": {"r²SCAN": -0.29, "PBEsol": -0.4, "RPBE": -0.57}, "agreement": "The methods agree on the sign. In r²SCAN, PBEsol and RPBE the activation energy is lower along the interface. They span 0.28 eV, or 49% of the largest.", "with_the_segregation_energy_counted": {"about": "That difference plus the segregation energy is the change in the activation energy of the flux of Sb, while it's dilute and in equilibrium with the perfect crystal. A strongly bound one soon fills its sites, and then gains less.", "easiest_direction_less_the_perfect_crystal_eV": {"r²SCAN": -0.25, "PBEsol": -0.29, "RPBE": -0.7}, "agreement": "The methods agree on the sign. In r²SCAN, PBEsol and RPBE that flux has a lower activation energy along the interface. They span 0.45 eV, or 64% of the largest."}, "log10_rates": {"about": "The common logarithm of (kT/h) exp(−E/kT), per second, with that activation energy as E. The prefactor is assumed, and entropies and correlation are left out, so it may be off by a few powers of ten.", "at_100_C": {"easiest direction": {"r²SCAN": -5.2, "PBEsol": -5.1, "RPBE": 1.5, "spread": 6.7}, "perfect crystal": {"r²SCAN": -9.1, "PBEsol": -10.5, "RPBE": -6.3, "spread": 4.2}}, "at_400_C": {"easiest direction": {"r²SCAN": 3.1, "PBEsol": 3.2, "RPBE": 6.9, "spread": 3.8}, "perfect crystal": {"r²SCAN": 0.9, "PBEsol": 0.2, "RPBE": 2.5, "spread": 2.3}}}}, "structures": {"of": "Sb in place of Cu, with one Cu vacancy, at the interface, relaxed in r²SCAN", "cell_A": [[7.5849, 4.3791, 0.0], [-7.5849, 4.3791, 0.0], [0.0, 0.0, 23.9352]], "interface_at_z_A": 11.97, "symbols": "Ta Ta Ta N N N Ta Ta Ta N N N Ta Ta Ta N N N Cu Cu Cu Cu Cu Cu Cu Cu Cu Cu Cu Cu N N N Ta Ta Ta N N N Ta Ta Ta N N N N N N Ta Ta Ta N N N Ta Ta Ta N N N N N N Ta Ta Ta N N N Ta Ta Ta N N N Cu Cu Cu Cu Cu Cu Cu Cu Cu Cu Cu Cu Cu Cu Cu Cu Cu Cu Cu Cu Cu Cu Cu Cu Cu Cu Cu Cu Cu Cu Cu Cu Cu Cu Cu Cu Cu Cu Cu Cu Cu Cu Cu Cu Cu Cu Cu Cu Cu Cu Cu Cu Cu Cu Cu Cu Cu Cu Cu Cu Cu Cu Cu Cu Cu Cu Cu Cu Cu Cu Sb", "lowest_form_A": [[-1.68, 2.92, 19.83], [3.37, 0.01, 19.83], [0.84, 1.46, 19.83], [1.68, 2.92, 20.98], [1.68, 0.0, 21.09], [-0.84, 1.46, 21.1], [-4.21, 7.3, 19.83], [0.84, 4.39, 19.83], [-1.69, 5.84, 19.83], [-0.84, 7.3, 20.98], [-0.84, 4.38, 21.09], [-3.37, 5.84, 21.1], [0.85, 7.3, 19.83], [5.9, 4.39, 19.83], [3.37, 5.84, 19.83], [4.21, 7.3, 20.98], [4.21, 4.38, 21.09], [1.68, 5.84, 21.1], [1.68, 2.92, 22.86], [2.97, 0.68, 22.65], [0.45, 0.78, 22.65], [-0.9, 2.92, 22.65], [-0.84, 7.3, 22.86], [0.45, 5.06, 22.65], [-2.08, 5.16, 22.65], [-3.43, 7.3, 22.65], [4.21, 7.3, 22.86], [5.5, 5.06, 22.65], [2.98, 5.16, 22.65], [1.63, 7.3, 22.65], [1.68, 2.92, 12.86], [1.71, -0.01, 12.76], [-0.87, 1.49, 12.8], [-1.69, 2.93, 14.04], [3.37, 0.01, 14.02], [0.83, 1.45, 13.98], [1.68, 2.92, 15.51], [1.68, 0.01, 15.5], [-0.84, 1.46, 15.51], [3.37, 2.92, 16.92], [3.37, 0.0, 16.93], [0.84, 1.46, 16.92], [1.68, 2.92, 18.34], [1.68, 0.0, 18.34], [-0.84, 1.46, 18.34], [-0.85, 7.31, 12.86], [-0.85, 4.39, 12.77], [-3.37, 5.84, 12.77], [-4.21, 7.31, 14.02], [0.84, 4.39, 14.02], [-1.69, 5.84, 14.02], [-0.84, 7.31, 15.51], [-0.84, 4.39, 15.51], [-3.37, 5.85, 15.51], [0.84, 7.3, 16.92], [0.84, 4.38, 16.92], [-1.69, 5.84, 16.93], [-0.84, 7.3, 18.34], [-0.84, 4.38, 18.35], [-3.37, 5.84, 18.35], [4.22, 7.3, 12.88], [4.2, 4.38, 12.76], [1.68, 5.84, 12.76], [0.84, 7.31, 14.0], [5.9, 4.39, 14.03], [3.36, 5.84, 14.02], [4.21, 7.3, 15.52], [4.21, 4.38, 15.51], [1.68, 5.84, 15.51], [5.9, 7.3, 16.93], [5.9, 4.38, 16.93], [3.37, 5.84, 16.93], [4.21, 7.3, 18.34], [4.21, 4.38, 18.34], [1.68, 5.84, 18.34], [2.96, 2.16, 0.83], [4.23, 0.01, 0.84], [1.69, -0.01, 0.77], [0.4, 2.19, 0.83], [-0.84, 1.45, 2.89], [-2.1, 3.64, 2.88], [0.42, 3.64, 2.87], [1.69, 1.44, 2.87], [0.44, 0.71, 4.93], [-0.83, 2.9, 4.93], [1.71, 2.91, 4.93], [2.96, 0.72, 4.94], [1.71, -0.03, 6.97], [0.46, 2.18, 6.95], [2.98, 2.18, 7.0], [4.22, -0.01, 7.02], [0.44, 3.69, 9.06], [1.79, 1.41, 9.04], [-2.11, 3.69, 9.08], [1.64, 2.86, 10.99], [2.88, 0.67, 11.22], [-0.91, 2.91, 11.33], [0.43, 6.54, 0.83], [1.7, 4.39, 0.84], [-0.84, 4.37, 0.77], [-2.13, 6.57, 0.84], [-3.36, 5.83, 2.9], [-4.62, 8.02, 2.87], [-2.1, 8.02, 2.87], [-0.84, 5.82, 2.87], [-2.1, 5.09, 4.94], [-3.35, 7.29, 4.94], [-0.83, 7.27, 4.93], [0.44, 5.08, 4.93], [-0.83, 4.36, 6.98], [-2.1, 6.53, 7.01], [0.44, 6.53, 6.99], [1.7, 4.37, 7.01], [-2.17, 7.94, 9.08], [-0.83, 5.81, 9.06], [-3.37, 5.8, 9.15], [-4.64, 8.02, 9.08], [-0.85, 7.27, 10.99], [0.45, 5.06, 11.2], [-2.11, 5.14, 11.21], [-3.47, 7.26, 11.21], [5.48, 6.54, 0.83], [6.76, 4.39, 0.83], [4.22, 4.37, 0.77], [2.93, 6.57, 0.84], [1.69, 5.83, 2.89], [0.43, 8.02, 2.87], [2.95, 8.02, 2.88], [4.22, 5.82, 2.88], [2.96, 5.1, 4.94], [1.7, 7.28, 4.94], [4.22, 7.28, 4.95], [5.49, 5.1, 4.94], [4.22, 4.35, 6.99], [2.95, 6.54, 7.01], [5.48, 6.55, 7.0], [6.75, 4.32, 6.96], [2.94, 8.0, 9.07], [4.18, 5.8, 9.08], [1.69, 5.82, 9.15], [0.48, 7.94, 9.04], [4.18, 7.3, 11.01], [5.5, 5.02, 11.32], [2.95, 5.15, 11.21], [1.6, 7.34, 11.22], [-0.77, 1.4, 9.26]], "top_of_the_easiest_route_A": [[-1.68, 2.92, 19.83], [3.37, 0.01, 19.83], [0.84, 1.46, 19.83], [1.68, 2.92, 20.98], [1.68, 0.0, 21.09], [-0.84, 1.46, 21.1], [-4.21, 7.3, 19.83], [0.84, 4.39, 19.83], [-1.69, 5.84, 19.83], [-0.84, 7.3, 20.98], [-0.84, 4.38, 21.09], [-3.37, 5.84, 21.1], [0.85, 7.3, 19.83], [5.9, 4.39, 19.83], [3.37, 5.84, 19.83], [4.21, 7.3, 20.98], [4.21, 4.38, 21.09], [1.68, 5.84, 21.1], [1.68, 2.92, 22.86], [2.97, 0.68, 22.65], [0.45, 0.78, 22.65], [-0.9, 2.92, 22.65], [-0.84, 7.3, 22.86], [0.45, 5.06, 22.65], [-2.08, 5.16, 22.65], [-3.43, 7.3, 22.65], [4.21, 7.3, 22.86], [5.5, 5.06, 22.65], [2.98, 5.16, 22.65], [1.63, 7.3, 22.65], [1.74, 2.94, 12.85], [1.76, 0.05, 12.84], [-0.8, 1.5, 12.79], [-1.66, 2.95, 14.02], [3.42, 0.02, 14.09], [0.85, 1.49, 14.04], [1.7, 2.94, 15.52], [1.7, 0.02, 15.53], [-0.83, 1.48, 15.51], [3.38, 2.93, 16.93], [3.38, 0.01, 16.94], [0.85, 1.47, 16.93], [1.69, 2.93, 18.34], [1.69, 0.01, 18.35], [-0.84, 1.47, 18.35], [-0.81, 7.33, 12.86], [-0.8, 4.38, 12.79], [-3.35, 5.88, 12.86], [-4.19, 7.33, 14.02], [0.87, 4.4, 14.02], [-1.65, 5.84, 14.0], [-0.83, 7.32, 15.51], [-0.83, 4.4, 15.52], [-3.35, 5.86, 15.53], [0.85, 7.31, 16.93], [0.86, 4.39, 16.93], [-1.67, 5.85, 16.93], [-0.84, 7.31, 18.34], [-0.84, 4.39, 18.34], [-3.36, 5.85, 18.35], [4.24, 7.35, 12.86], [4.23, 4.42, 12.79], [1.71, 5.88, 12.79], [0.87, 7.32, 14.03], [5.92, 4.41, 14.01], [3.39, 5.87, 14.02], [4.23, 7.31, 15.53], [4.23, 4.4, 15.51], [1.7, 5.86, 15.51], [5.91, 7.31, 16.93], [5.91, 4.39, 16.92], [3.38, 5.85, 16.93], [4.22, 7.3, 18.34], [4.22, 4.39, 18.34], [1.69, 5.85, 18.35], [2.92, 2.13, 0.82], [4.19, -0.01, 0.83], [1.64, -0.03, 0.76], [0.36, 2.16, 0.82], [-0.92, 1.4, 2.88], [-2.18, 3.59, 2.85], [0.34, 3.59, 2.86], [1.6, 1.39, 2.84], [0.31, 0.64, 4.91], [-0.97, 2.84, 4.92], [1.56, 2.82, 4.89], [2.84, 0.63, 4.88], [1.55, -0.12, 6.93], [0.22, 2.08, 6.94], [2.78, 2.07, 6.9], [4.06, -0.15, 6.9], [0.17, 3.5, 9.05], [1.43, 1.37, 8.91], [-1.11, 1.33, 9.07], [-2.29, 3.53, 9.04], [1.48, 2.81, 10.98], [0.08, 0.79, 11.1], [-1.17, 2.87, 11.22], [0.39, 6.51, 0.83], [1.66, 4.36, 0.83], [-0.88, 4.35, 0.76], [-2.17, 6.54, 0.82], [-3.44, 5.78, 2.87], [-4.7, 7.96, 2.85], [-2.18, 7.97, 2.86], [-0.92, 5.77, 2.86], [-2.22, 5.01, 4.9], [-3.48, 7.2, 4.9], [-0.94, 7.21, 4.92], [0.31, 5.02, 4.93], [-1.0, 4.28, 6.99], [-2.22, 6.46, 6.93], [0.3, 6.44, 7.0], [1.52, 4.23, 6.98], [-2.28, 7.83, 9.06], [-1.04, 5.71, 9.09], [-3.54, 5.69, 8.83], [-4.78, 7.87, 9.03], [-0.78, 7.28, 10.99], [0.12, 4.91, 11.14], [-2.8, 6.19, 11.05], [5.44, 6.51, 0.83], [6.72, 4.36, 0.84], [4.18, 4.34, 0.76], [2.89, 6.54, 0.82], [1.61, 5.77, 2.88], [0.36, 7.96, 2.86], [2.87, 7.96, 2.84], [4.13, 5.76, 2.85], [2.84, 4.99, 4.91], [1.58, 7.2, 4.91], [4.1, 7.19, 4.89], [5.37, 5.01, 4.93], [4.08, 4.23, 6.97], [2.79, 6.38, 6.94], [5.31, 6.44, 6.98], [6.6, 4.27, 7.0], [2.78, 7.76, 8.91], [4.03, 5.62, 9.04], [1.48, 5.59, 9.08], [0.3, 7.92, 9.01], [4.03, 7.05, 10.99], [5.23, 4.79, 11.13], [2.82, 4.83, 11.24], [1.55, 6.91, 11.09], [2.68, 0.49, 10.98]]}, "run_times": ["search for forms and paths on the learned potential PET-MAD, 14 runs (107 to 147 atoms): 2 to 4,158 s each on 8 vCPUs (AMD EPYC, Intel Xeon).", "search for forms and paths on the learned potential PET-MAD, 2 runs (146 to 148 atoms): 953 to 8,657 s each on 16 vCPUs (AMD EPYC).", "force constants on the learned potential PET-MAD, from which DFT's optimiser starts, 9 runs (146 to 147 atoms): 44 to 314 s each on 8 vCPUs (AMD EPYC, Intel Xeon).", "r²SCAN relaxations of forms, paths and saddles in the DFT code, 12 runs (146 to 147 atoms): 14 to 216 s each on one H100.", "r²SCAN single point, with a search for lower electronic states, in the DFT code, 16 runs (107 to 147 atoms): 36 to 82 s each on one H100.", "PBEsol stresses of the perfect crystal, for its lattice, in the DFT code (1 atoms): 4 s on 16 vCPUs (AMD EPYC).", "PBEsol single point, with a search for lower electronic states, in the DFT code, 9 runs (107 to 147 atoms): 22 to 43 s each on one H100.", "RPBE stresses of the perfect crystal, for its lattice, in the DFT code (1 atoms): 5 s on 16 vCPUs (AMD EPYC).", "RPBE single point, with a search for lower electronic states, in the DFT code, 9 runs (107 to 147 atoms): 24 to 34 s each on one H100.", "r²SCAN single point, with a search for lower electronic states, in the DFT code (147 atoms): 881 s on 16 vCPUs (AMD EPYC).", "PBEsol single point, with a search for lower electronic states, in the DFT code (147 atoms): 477 s on 16 vCPUs (AMD EPYC).", "RPBE single point, with a search for lower electronic states, in the DFT code (147 atoms): 590 s on 16 vCPUs (AMD EPYC).", "r²SCAN relaxations of forms, paths and saddles in the DFT code, 5 runs (107 to 108 atoms): 266 to 472 s each on 8 vCPUs (AMD EPYC 9755)."]}